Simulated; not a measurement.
{"formula": "K4MgU3N8", "space_group": "R-3m", "property": "effective masses", "method": {"name": "r²SCAN without spin–orbit coupling or phonons, as the bare bands' conductivity masses, averaged over each edge's carriers at 300 K", "program": "The DFT code and BoltzTraP2 26.3.1"}, "notes": ["A carrier's mass is the harmonic mean over directions.", "The distance to the next band is the least at one k-point, among the states within 0.1 eV of the edge.", "A density-of-states mass gives the effective density of states at 300 K, and can lie under the conductivity mass where a band isn't parabolic.", "Values are capped at 50 mₑ. A heavier mass is only rough, and the interpolation's noise can make it far too light.", "The calculated cell is nearly 4 copies of a smaller one. That folds the bands, so the next band can be the same one, brought from another wavevector.", "In reality an actinide's 5f bands are much changed by spin–orbit coupling and by correlation, which are left out, so the figures for any edge that is made of them are only a rough guide.", "The remaining notes are on the crystal's structure and ground state.", "In our tests against measurement, r²SCAN bound U₂N₃ too strongly, by 0.12 to 0.15 eV per atom, though it had UN's formation energy right.", "The gap in r²SCAN is typically 20 to 30% too narrow, by our tests.", "With spin–orbit coupling a gap in r²SCAN is usually too narrow, so it needn't be nearer the real one than the gap without."], "caution": "Some of these results are doubtful; see the notes after them.", "structure": {"cell": {"a": 6.91, "c": 18.956}, "sites": [["K", "3a", 0, 0, 0], ["K", "9e", 0.5, 0, 0], ["Mg", "3b", 0, 0, 0.5], ["U", "9d", 0.5, 0, 0.5], ["N", "6c", 0, 0, 0.2222], ["N", "18h", 0.1535, 0.8465, 0.1129]], "relaxed_in": "r²SCAN", "starting_structure": "a calculated one from the Alexandria database"}, "values": {"electron_mass_mₑ": 2.9, "electron_masses_by_direction_mₑ": {"in the ab plane": 2.7, "along c": 3.4}, "electron_density_of_states_mass_mₑ": 2.5, "effective_density_of_conduction_states_at_300_K_per_cm3": 1e+20, "distance_to_the_next_conduction_band_eV": 0.32, "hole_mass_mₑ": 5.2, "hole_masses_by_direction_mₑ": {"in the ab plane": 3.5, "along c": "over 50"}, "hole_density_of_states_mass_mₑ": 13, "effective_density_of_valence_states_at_300_K_per_cm3": 1.1e+21, "distance_to_the_next_valence_band_eV": 0.0}, "ground_state": {"method": "r²SCAN", "program": "dft", "energy_above_hull_meV_per_atom": 14, "magnetic_order": "none"}, "notes_on_the_results": {"notes": ["Holes: 3.53 mₑ in the ab plane and 110 along c, with a harmonic mean of 5.21. Their density-of-states mass, with all bands and valleys, is 12.6 mₑ. At the edge's own wavevector, the next band lies 0.32 eV lower. Among the states within 0.1 eV of the edge, that vertical distance falls to zero."], "on_the_method": {"known_error": "We have no test on bands as narrow as its holes', whose masses depend strongly on the functional, and whose real carriers often hop as small polarons."}}, "run_times": {"this_property": ["r²SCAN single point with band energies, 2 runs (16 atoms, 50 k-points): 7 s (bands at 1 k-point) and 25 s (bands at 32 k-points) on 4 vCPUs.", "r²SCAN single point with band energies, 4 runs (16 atoms, 50 k-points): from 6 s (bands at 52 k-points) to 21 s (bands at 320 k-points) on 16 vCPUs, summing to 47 s.", "BoltzTraP2, band interpolation and Boltzmann transport (16 atoms, 7 bands, 232 irreducible k-points): 6 s on 4 vCPUs (AMD EPYC).", "Together these used 15 vCPU-minutes."]}}